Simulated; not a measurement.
{"step": "CH2CNH* → CH2CN* + H*", "face": "CoSi₂(110)", "about": "Part of a network of reactions for the thermal atomic layer deposition of CoSi2 on itself. The slab was cut from the crystal at rev-vdW-DF2's lattice (a = 5.349 Å), and is 7.6 Å thick, with its lowest 60% of atoms held and Co and Si outermost. In rev-vdW-DF2 its surface energy is 16% above that of the lowest face that was tried, (111), at chemical potentials midway between those of the film's equilibria with its two neighbouring solids. In rev-vdW-DF2's tests of this slab with Cl, CO and an adatom, a finer k-mesh than the energies' moved an energy of adsorption by up to 0.03 eV (1.8%), a wider cell (where the site was the same) by 0.02 eV (1.3%), and more held layers by 0.03 eV (1.8%), where the percentages are of those energies' mean size.", "method": "Plane-wave PAW DFT in our DFT code. rev-vdW-DF2 made the structures and vibrations, from starts that learned potentials proposed, and r²SCAN+rVV10, optB88-vdW and RPBE are single points on those structures. optB88-vdW is close kin to rev-vdW-DF2, so their agreement shows little, and RPBE has no dispersion, so it binds large fragments too weakly. A star marks what is adsorbed. Each fragment is alone in its cell on a clean face, where a film that grows is crowded and rough. Energies are electronic, with no zero-point energy unless they say so. The slab is Co30Si60, with its lowest 54 atoms held, in a cell of 1.21 nm² by 22.5 Å, with a dipole correction. Its k-mesh is 2×2 shifted for structures and 3×3 shifted for energies, which are extrapolated from a Gaussian smearing of 0.2 eV. Each energy had a search for lower electronic states. rev-vdW-DF2's also tested for a magnet, and the other methods have spin only where it found one. Wavenumbers are with the slab held still, so by the reduced mass the stretch of a bond to one of its atoms is too low, by up to about half where that atom is much the lighter. Reactants and products are each at their lowest found, and apart, from runs that aren't among those timed here. Free molecules and solids were relaxed in rev-vdW-DF2 too, in cells and meshes of their own, and each method has one cutoff for them and the slab. Atoms count as bonded within 1.22 times the sum of their covalent radii plus 0.1 Å, and hollows of different stacking aren't told apart.", "search": "The learned potential PET-MAD began 18 scans and 40 guesses with the bonds half made, and refined the lowest, which it also tried at 24 other places. Another learned potential climbed from 32 copies of the lowest tops. DFT tried 2 of the lowest paths, and a lower one may exist. Moves between sites and conformers are taken to be faster than the step. One calculator jumped between all these structures, which is the likely cause of any warning on its trajectory's energy.", "known_errors": ["Against 15 barriers of small molecules on Ru, Rh, Ir and NiAl, derived from measurements (three are those of functionals that match molecular beams, one of them RPBE), the mean absolute error was 0.41 eV (46% of the mean size) in rev-vdW-DF2, 0.50 (55%) in r²SCAN+rVV10, 0.35 (39%) in optB88-vdW and 0.16 (18%) in RPBE. On average rev-vdW-DF2 put the 7 from the gas 0.56 eV (77%) too low, the 5 splittings on the surface 0.29 eV (31%) too low and the 3 recombinations 0.28 eV (22%) too high. In rev-vdW-DF2, 29 differences between them of over 0.2 eV (0.87 on average) were 58% off, and 86% had the right sign. So rev-vdW-DF2 missed our pass mark (0.2 eV and 25%, with differences under 50% off and 85% right in sign). RPBE met it. Trends between faces are barely tested. No measured case had a halogen, a precursor or a large ligand, or was on Mo or a silicide.", "A random 162 steps were searched again on PET-MAD alone, about three times as hard and from another seed. In rev-vdW-DF2 its top was over 0.1 eV lower (about 14% of a typical barrier) in 24, and that much higher in 11. Only 10 of the lower ones were converged saddles that lead to the products, and those were at most 0.5 eV lower.", "As a test of the program alone, VASP made r²SCAN+rVV10 single points on the same structures for 1099 steps of smaller fragments without spin. Its barriers differed from our DFT code's by a mean 0.004 eV (0.6% of their mean size), and by at most 0.03."], "outcome": "The top is a saddle that was converged on DFT's forces, with a negative curvature along its mode. DFT relaxations from its two sides gave the structures before and after it. Those could stop at 0.05 eV/Å, so either may be a shelf and no true minimum.", "top_above_the_reactants_eV": {"rev-vdW-DF2": 1.26, "r²SCAN+rVV10": 1.34, "optB88-vdW": 1.31, "RPBE": 1.32, "range": "0.08 eV, 6% of their mean size (0.08 eV without RPBE)"}, "top_above_the_free_molecule_eV": {"rev-vdW-DF2": -1.16, "r²SCAN+rVV10": -1.34, "optB88-vdW": -1.12, "RPBE": -0.2, "range": "1.14 eV, 119% of their mean size (0.22 eV without RPBE)", "signs": "agree"}, "reaction_energy_eV": {"rev-vdW-DF2": 0.51, "r²SCAN+rVV10": 0.58, "optB88-vdW": 0.48, "RPBE": 0.62, "range": "0.14 eV, 26% of their mean size (0.10 eV without RPBE)", "signs": "agree"}, "rates": {"about": "By transition-state theory, at kT/h over the highest in free energy of the top and the two sides, with no tunnelling, diffusion or count of equivalent paths. Where two fragments meet, a constant is per site, and is to be multiplied by both coverages. The adsorbate's atoms vibrate harmonically on a rigid slab, with imaginary modes and those under 50 cm⁻¹ raised to that, which understates the entropy of what is loosely bound.", "°C": [200, 300, 400], "forward": {"rev-vdW-DF2_zero_point_change_to_the_top_eV": -0.22, "rev-vdW-DF2_prefactor_over_the_top_at_300_°C_per_s": "9.8e+12", "log10_rate_constant_per_s": {"rev-vdW-DF2": [1.8, 3.8, 5.2], "r²SCAN+rVV10": [0.9, 3.1, 4.6], "optB88-vdW": [1.3, 3.4, 4.9], "RPBE": [1.2, 3.3, 4.8], "range": [0.9, 0.7, 0.6], "range_without_RPBE": [0.9, 0.7, 0.6]}}, "backward": {"rev-vdW-DF2_zero_point_change_to_the_top_eV": -0.1, "rev-vdW-DF2_prefactor_over_the_top_at_300_°C_per_s": "2.5e+13", "log10_rate_constant_per_s": {"rev-vdW-DF2": [6.4, 7.7, 8.6], "r²SCAN+rVV10": [6.2, 7.5, 8.5], "optB88-vdW": [5.6, 7.0, 8.0], "RPBE": [6.9, 8.1, 9.0], "range": [1.3, 1.1, 1.0], "range_without_RPBE": [0.8, 0.7, 0.6]}}, "from_the_gas": {"about": "Of an ideal gas that is trapped at every collision, and then either leaves or takes this step, on 15 sites a nm².", "collisions_per_site_and_s_at_10_Pa": [13000.0, 11000.0, 11000.0], "log10_chance_per_collision": {"rev-vdW-DF2": [0.0, 0.0, 0.0], "r²SCAN+rVV10": [0.0, 0.0, 0.0], "optB88-vdW": [0.0, 0.0, 0.0], "RPBE": [-2.1, -2.6, -2.9], "range": [2.1, 2.6, 2.9], "range_without_RPBE": [0.0, 0.0, 0.0]}}}, "in_rev-vdW-DF2": {"apart": {"CH2CNH*": "C to 1 Co; C to 1 Si; N to 1 Si", "CH2CN*": "C to 1 Si (×2); N to 2 Si", "H*": "H to 1 Co and 1 Si"}, "along_the_path": {"before": {"eV_against_the_top_on_the_structures_mesh": -1.27, "parting_N5–H6_Å": 1.03, "bonded": "C to 1 Co; C to 1 Si; N to 1 Si"}, "top": {"eV_against_the_top_on_the_structures_mesh": 0.0, "parting_N5–H6_Å": 1.57, "bonded": "C to 1 Co; C to 1 Si; N to 1 Si; H to 1 Co and 1 Si"}, "after": {"eV_against_the_top_on_the_structures_mesh": -0.22, "parting_N5–H6_Å": 2.31, "bonded": "C to 1 Co; C to 1 Si; N to 1 Si; H to 1 Co and 1 Si"}}, "at_the_top": {"bonds_to_the_slab_Å": {"C1–Co(s)": [2.15], "C4–Si(s)": [1.92], "N5–Si(s)": [1.79], "H6–Co(s)": [1.75], "H6–Si(s)": [1.9]}, "own_bonds_Å": {"C1–H2": 1.1, "C1–H3": 1.09, "C1–C4": 1.42, "C4–N5": 1.33}, "bader_charge_e": -1.6, "bader_charges_e": {"C1": -0.17, "H2": 0.04, "H3": 0.05, "C4": -0.07, "N5": -1.4, "H6": -0.05}, "work_function_eV": {"clean": 5.09, "with_it": 5.01}, "d_band_centre_of_the_bonded_atoms_when_clean_eV": -1.17, "largest_move_of_a_slab_atom_Å": 0.24, "wavenumbers_cm-1": "1065i 164 217 280 336 424 483 602 629 775 865 975 983 1100 1349 1422 2992 3070", "structure_Å": "C1 0.00 0.00 2.05; H2 -0.65 0.63 2.67; H3 1.01 -0.12 2.45; C4 -0.57 -1.13 1.40; N5 -1.83 -1.54 1.35; H6 -2.92 -0.46 1.02; Co(s) 0.77 0.63 0.14; Si(s) 0.46 -1.76 -0.09; Si(s) -2.32 -2.56 -0.04; Co(s) -4.23 -1.04 0.02; Si(s) -3.37 1.12 0.07"}}, "notes": ["No barrier was sought between the gas and its adsorbed state."], "run_times": ["a search for a fragment's poses with the learned potential PET-MAD (96 atoms): 1,068 s on 16 vCPUs (Intel Xeon).", "a search for a step's saddles with the learned potential PET-MAD (96 atoms): 1,047 s on 16 vCPUs (Intel Xeon).", "rev-vdW-DF2 search for a saddle and its ends in our DFT code, with the learned potential PET-MAD choosing the steps (96 atoms): 469 s on 16 vCPUs (AMD EPYC).", "rev-vdW-DF2 relaxation of a slab in our DFT code (90 atoms): 25 s on 16 vCPUs (AMD EPYC).", "rev-vdW-DF2 single point on a slab in our DFT code, with a search for lower electronic states, 3 runs (90 to 96 atoms): 28 to 458 s each on 16 vCPUs (AMD EPYC, Intel Xeon).", "r²SCAN+rVV10 single point on a slab in our DFT code, with a search for lower electronic states, 2 runs (90 to 96 atoms): 210 to 234 s each on 16 vCPUs (AMD EPYC, Intel Xeon).", "optB88-vdW single point on a slab in our DFT code, with a search for lower electronic states, 2 runs (90 to 96 atoms): 46 to 80 s each on 16 vCPUs (Intel Xeon).", "RPBE single point on a slab in our DFT code, with a search for lower electronic states, 2 runs (90 to 96 atoms): 50 to 86 s each on 16 vCPUs (Intel Xeon).", "searches for saddles and their ends with a learned potential, and not DFT (96 atoms): 21 s on one shared H100.", "rev-vdW-DF2 force constants of an adsorbate by finite differences in our DFT code (96 atoms): 624 s on 16 vCPUs (AMD EPYC)."]}